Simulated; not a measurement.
{"formula": "K4Tl3AuO8", "space_group": "C2/m", "property": "orbital make-up of the electronic states", "method": {"name": "r²SCAN, with Löwdin's projections of the states", "program": "our DFT code", "known_error": "In our tests on 61 crystals, our DFT code and VASP agreed within 0.05 eV on a centre and 1 point on a share nine times in ten, but another choice of orbitals often changes a share by 10 to 60% of itself, and typically moves a centre by 0.1 eV, or by 0.3 for an early metal's d and 0.7 for a metal's p."}, "notes": ["Our DFT code projects the states on free atoms' orbitals, made orthogonal by Löwdin's method, and our own script averages over energy, so counts and shares are approximate.", "A shell's centre is the mean energy of the middle 80% of its filled states, over all its element's atoms, and its marks are the means around their 10% and 90% points. Its count includes its share of the bonds, so a formally empty shell has one too.", "What a shell has below the lowest energy that is counted, as in the 2s bands of N, O and F, is left out, so its count can be short.", "Energies are from the valence-band top, and states are counted down to −12 eV, or −17 for K 3p and Tl 6s. A shell may have gaps between its marks, so its centre is a mean and needn't be a level. Weight in a distant band can pull a mark far out, and the centre too.", "The shares of the highest filled and the lowest empty state are means over any states that are degenerate with them. Those within 0.3 eV can differ, since a flatter band nearby can outweigh that state.", "These states are calculated without spin–orbit coupling, which would split Au 5d and Tl 6p.", "The remaining notes are on the crystal's structure and ground state.", "In our tests on compounds of Rh, Ir, Pd, Pt or Au with oxygen or a halogen, the gap in r²SCAN was typically 30 to 50% narrower than HSE06's, which may itself be too wide."], "caution": "Some of these results are doubtful; see the notes after them.", "values": {"filled_shells": {"K 3p": {"electrons_per_atom": 5.9, "centre_eV": -12.6, "lower_mark_eV": -13.0, "upper_mark_eV": -12.3}, "Tl 6s": {"electrons_per_atom": 0.9, "centre_eV": -5.07, "lower_mark_eV": -6.0, "upper_mark_eV": -3.4}, "Tl 6p": {"electrons_per_atom": 0.7, "centre_eV": -2.67, "lower_mark_eV": -4.9, "upper_mark_eV": -1.3}, "Au 5d": {"electrons_per_atom": 8.8, "centre_eV": -3.66, "lower_mark_eV": -5.7, "upper_mark_eV": -0.7}, "O 2p": {"electrons_per_atom": 5.0, "centre_eV": -2.0, "lower_mark_eV": -5.1, "upper_mark_eV": -0.4}}, "shares_within_0.3_eV_of_the_valence_band_top_percent": {"O 2p": 86, "Au 5d": 6, "Tl 6p": 1, "the rest": 7}, "shares_within_0.3_eV_of_the_conduction_band_bottom_percent": {"O 2p": 35, "Tl 6s": 17, "Au 5d": 4, "the rest": 44}, "shares_of_the_highest_filled_state_percent": {"O 2p": 91, "the rest": 8}, "shares_of_the_lowest_empty_state_percent": {"O 2p": 31, "Tl 6s": 15, "Au 5d": 4, "the rest": 49}}, "structure": {"cell": {"a": 12.734, "b": 6.6, "c": 7.139, "beta": 121.86}, "sites": [["K", "2a", 0, 0, 0], ["K", "2b", 0, 0.5, 0], ["K", "4e", 0.25, 0.25, 0], ["Tl", "2c", 0, 0, 0.5], ["Tl", "4f", 0.25, 0.25, 0.5], ["Au", "2d", 0, 0.5, 0.5], ["O", "4i", 0.2286, 0, 0.2804], ["O", "4i", 0.2293, 0, 0.6983], ["O", "8j", 0.0134, 0.2751, 0.3193]], "relaxed_in": "r²SCAN", "starting_structure": "a calculated one from the Alexandria database"}, "ground_state": {"method": "r²SCAN", "program": "our DFT code", "energy_above_hull_meV_per_atom": 41, "magnetic_order": "none"}, "notes_on_the_results": {"notes": ["The highest energy at which K 3p holds most of the states is −12.14 eV, and the next band begins 1.65 eV above that.", "The rest of the states lies in shells that aren't named, such as most elements' outer s, or in no orbital, as between the atoms. At the conduction-band bottom it is so large that the named shells are a poor description. Most metals' empty p shells aren't projected on, so their neighbours' counts and shares take in part of that weight."]}, "run_times": {"this_property": ["Our DFT code, r²SCAN single point with density of states (16 atoms, 100 k-points, 900-point k-mesh for the density of states): 18 s on 16 vCPUs (AMD EPYC)."]}}